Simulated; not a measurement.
{"series": "CH3C(C)CCH2* → CH3CC* + CH2C*, on the clean faces of conductors", "what_changes": "the face", "about": "These values are gathered from the members' own records, and the series may have further members that aren't given here. A pair of members is compared in the methods that have both. The methods disagree on it if two put it in opposite orders, each by more than any stated margin, and it's otherwise too close to tell if one is within that margin. Signs are counted likewise. A percentage is null where the mean size is within the margin. Agreement between methods doesn't show that they're right.", "quantities": [{"quantity": "the reaction's energy, in eV", "methods_and_checks": ["Plane-wave PAW DFT. rev-vdW-DF2 made the structures and vibrations, from starts that learned potentials proposed, and r²SCAN+rVV10, optB88-vdW and RPBE are single points on those structures. optB88-vdW is close kin to rev-vdW-DF2, so their agreement shows little, and RPBE has no dispersion, so it binds large fragments too weakly. A star marks what is adsorbed. Each fragment is alone in its cell on a clean face, where a film that grows is crowded and rough. Energies are electronic, with no zero-point energy unless they say so. Against 9 binding energies of H, O and small molecules on Ru, Rh and Ir, derived from measurements, the mean absolute error was 0.33 eV (29% of the mean size) in rev-vdW-DF2, 0.49 (43%) in r²SCAN+rVV10, 0.33 (29%) in optB88-vdW and 0.29 (25%) in RPBE. In rev-vdW-DF2, all of them were too strong. RPBE's error is mostly that of NH₃ and two alkanes, which it binds too weakly or not at all. In rev-vdW-DF2, 7 differences between them of over 0.2 eV (0.61 on average) were 25% off, and 100% had the right sign. So rev-vdW-DF2 missed our pass mark (0.2 eV and 25%, with differences under 50% off and 85% right in sign). Trends between faces are barely tested. No measured case had a halogen, a precursor or a large ligand, or was on Mo or a compound."], "members": [{"member": "CsCl-type RuSi(110)", "rev-vdW-DF2": 0.49, "r²SCAN+rVV10": 0.47, "optB88-vdW": 0.5, "RPBE": 0.43}, {"member": "Ru(0001)", "rev-vdW-DF2": -0.16, "r²SCAN+rVV10": -0.26, "optB88-vdW": -0.13, "RPBE": -0.22}], "agreement": {"margin": 0.05, "all methods but RPBE": {"on_each_member's_sign": {"agree": 2, "disagree": 0}, "on_each_pair's_order": {"agree": 1, "disagree": 0}}, "all methods": {"on_each_member's_sign": {"agree": 2, "disagree": 0}, "on_each_pair's_order": {"agree": 1, "disagree": 0}}, "r²SCAN+rVV10 against rev-vdW-DF2": {"on_each_member's_sign": {"agree": 2, "disagree": 0}, "on_each_pair's_order": {"agree": 1, "disagree": 0}, "mean_difference": -0.06, "mean_absolute_difference_as_percent_of_the_mean_size": 18.5, "mean_absolute_difference_in_changes_between_members_as_percent_of_their_mean_size": 12.3}, "optB88-vdW against rev-vdW-DF2": {"on_each_member's_sign": {"agree": 2, "disagree": 0}, "on_each_pair's_order": {"agree": 1, "disagree": 0}, "mean_difference": 0.02, "mean_absolute_difference_as_percent_of_the_mean_size": 6.2, "mean_absolute_difference_in_changes_between_members_as_percent_of_their_mean_size": 3.1}, "RPBE against rev-vdW-DF2": {"on_each_member's_sign": {"agree": 2, "disagree": 0}, "on_each_pair's_order": {"agree": 1, "disagree": 0}, "mean_difference": -0.06, "mean_absolute_difference_as_percent_of_the_mean_size": 18.5, "mean_absolute_difference_in_changes_between_members_as_percent_of_their_mean_size": 0.0}}}, {"quantity": "the barrier, as the rise from the reactants to the highest of them, the top and the products, in eV", "methods_and_checks": ["Plane-wave PAW DFT. rev-vdW-DF2 made the structures and vibrations, from starts that learned potentials proposed, and r²SCAN+rVV10, optB88-vdW and RPBE are single points on those structures. optB88-vdW is close kin to rev-vdW-DF2, so their agreement shows little, and RPBE has no dispersion, so it binds large fragments too weakly. A star marks what is adsorbed. Each fragment is alone in its cell on a clean face, where a film that grows is crowded and rough. Energies are electronic, with no zero-point energy unless they say so. Against 15 barriers of small molecules on Ru, Rh, Ir and NiAl, derived from measurements (three are those of functionals that match molecular beams, one of them RPBE), the mean absolute error was 0.41 eV (46% of the mean size) in rev-vdW-DF2, 0.50 (55%) in r²SCAN+rVV10, 0.35 (39%) in optB88-vdW and 0.16 (18%) in RPBE. On average rev-vdW-DF2 put the 7 from the gas 0.56 eV (77%) too low, the 5 splittings on the surface 0.29 eV (31%) too low and the 3 recombinations 0.28 eV (22%) too high. In rev-vdW-DF2, 29 differences between them of over 0.2 eV (0.87 on average) were 58% off, and 86% had the right sign. So rev-vdW-DF2 missed our pass mark (0.2 eV and 25%, with differences under 50% off and 85% right in sign). RPBE met it. Trends between faces are barely tested. No measured case had a halogen, a precursor or a large ligand, or was on Mo or a silicide."], "members": [{"member": "CsCl-type RuSi(110)", "rev-vdW-DF2": 1.13, "r²SCAN+rVV10": 1.15, "optB88-vdW": 1.16, "RPBE": 1.14}, {"member": "Ru(0001)", "rev-vdW-DF2": 0.9, "r²SCAN+rVV10": 0.91, "optB88-vdW": 0.92, "RPBE": 0.9}], "agreement": {"margin": 0.05, "all methods but RPBE": {"on_each_member's_sign": {"agree": 2, "disagree": 0}, "on_each_pair's_order": {"agree": 1, "disagree": 0}}, "all methods": {"on_each_member's_sign": {"agree": 2, "disagree": 0}, "on_each_pair's_order": {"agree": 1, "disagree": 0}}, "r²SCAN+rVV10 against rev-vdW-DF2": {"on_each_member's_sign": {"agree": 2, "disagree": 0}, "on_each_pair's_order": {"agree": 1, "disagree": 0}, "mean_difference": 0.015, "mean_absolute_difference_as_percent_of_the_mean_size": 1.5, "mean_absolute_difference_in_changes_between_members_as_percent_of_their_mean_size": 4.3}, "optB88-vdW against rev-vdW-DF2": {"on_each_member's_sign": {"agree": 2, "disagree": 0}, "on_each_pair's_order": {"agree": 1, "disagree": 0}, "mean_difference": 0.025, "mean_absolute_difference_as_percent_of_the_mean_size": 2.5, "mean_absolute_difference_in_changes_between_members_as_percent_of_their_mean_size": 4.3}, "RPBE against rev-vdW-DF2": {"on_each_member's_sign": {"agree": 2, "disagree": 0}, "on_each_pair's_order": {"agree": 1, "disagree": 0}, "mean_difference": 0.005, "mean_absolute_difference_as_percent_of_the_mean_size": 0.5, "mean_absolute_difference_in_changes_between_members_as_percent_of_their_mean_size": 4.3}}}]}